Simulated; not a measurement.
{"material": "R-3c Al₂O₃(0001) on monolayer MoS₂", "what": "A dielectric film's permittivity, and the inverse capacitance of its ideal interface, calculated in r²SCAN+rVV10", "check_against_measurements": "The interface capacitance from this method failed its check against measurements, so it is only an ideal, abrupt interface's and shouldn't be taken for a real device's. On six measured capacitors it did worse than guessing, being about 60 m²/F too low for two of amorphous Al₂O₃, for which sapphire stood in, and from 7 too low to 9 too high for the others. The permittivities were far better than guessing, but also missed the bars that were set beforehand: the static one through a few crystals with soft modes, and the electronic one narrowly.", "cell": {"method": "Both lattices are from r²SCAN+rVV10 in VASP, and the channel is strained to fit the film. This is the pair's smallest fit, whose faces needn't be those that would grow. The learned potential PET-MAD, with D3's dispersion, relaxed 32 placings and chose the endings and how the two lie, on a thicker channel that was then cut to one layer. r²SCAN+rVV10 in our DFT code then relaxed the stack to 0.01 eV/Å, within any symmetry that it nearly had, and with the channel's furthest plane of atoms held where that potential left it. The DFT runs have no spin. It wasn't searched for unstable modes, and nothing tests whether the two would react.", "film": {"bulk_lattice_lengths_A": [4.749, 4.749, 12.952], "atoms": 150, "thickness_between_outer_atoms_A": 19.9, "plane_at_the_interface_before_relaxing": "3 Al"}, "channel": {"bulk_lattice_lengths_A": [3.175, 3.175, 12.402], "atoms": 21, "thickness_between_outer_atoms_A": 3.2, "plane_at_the_interface_before_relaxing": "7 S", "strain_in_the_plane": "−2.1% and −2.1%"}, "shortest_distance_across": "2.85 Å, from the channel's S to the film's Al"}, "warnings": ["The film meets the channel with a bare cut of its crystal, whose atoms lack neighbours. A real, passivated face may lie further off, and each Å of vacuum adds 11.3 m²/F."], "definitions": "The permittivity is along the film's normal. For a film of thickness t, 1/C per area is t/(ε ε₀) plus this one interface's inverse capacitance, and a capacitor's other interface adds its own. t counts from where the film would begin if all its atoms had the density of its middle, and each Å by which that plane is moved into the film adds 11.29/ε m²/F. A negative value only means that the film acts thinner than t. The added oxide thickness is the same quantity in Å of SiO₂. The channel's quantum capacitance is left out, and is a further term in series, which can be far larger. Here t counts from 1.85 Å above the channel's highest atom. Our DFT code's own output counts t from the input's dielectric_boundary, midway between the two sides, so it prints another value.", "with_relaxed_ions": {"method": "r²SCAN+rVV10, on 6×6 k-points with 0.026 eV of Fermi–Dirac smearing. A charged sheet over the film draws in 3×10¹² electrons per cm², and the values come from a straight line through the potential's change in the film. The ions relax in its field, at 0 K, with the film free along its normal and in shear but clamped in its plane. Constant forces cancel those that the first relaxation left.", "program": "Our DFT code (PAW, 500 eV)", "known_error": "The permittivity was a median of 4% from measurements at room temperature, on 39 crystals, but four of the five measured above 30 came out 18 to 110% too high. The inverse capacitance failed its check, and in trials on about 40 stacks a thicker film, a tighter relaxation or an electrode's finer k-mesh moved it by up to 0.8 m²/F, but for one that then fell into another structure.", "warnings": ["Some of these results are doubtful; see the notes after them."], "errors_from_the_lines_bend_and_any_leak_alone": {"permittivity": 0.3, "inverse_capacitance_m2_per_F": 0.3}, "static_permittivity": 11.3, "inverse_interface_capacitance_m2_per_F": -0.7, "added_oxide_thickness_A": -0.3, "notes_on_the_results": {"warnings": ["The gate stack's results may be inaccurate because the permittivity varies by 2.3% near the middle of the film. Use a thicker film of one material."]}}, "with_frozen_ions": {"method": "r²SCAN+rVV10, on 6×6 k-points with 0.026 eV of Fermi–Dirac smearing. A charged sheet over the film draws in 3×10¹² electrons per cm², and the values come from a straight line through the potential's change in the film. The ions are frozen.", "program": "Our DFT code (PAW, 500 eV)", "known_error": "The permittivity was 5% too high on average, against 36 measured crystals. This inverse capacitance wasn't compared with measurements. A k-mesh twice as fine moved it by up to 0.3 m²/F on ten electrodes. VASP repeated it within 0.5 on five of the six stacks that had a value in both codes.", "errors_from_the_lines_bend_and_any_leak_alone": {"permittivity": 0.004, "inverse_capacitance_m2_per_F": 0.05}, "electronic_permittivity": 3.09, "inverse_interface_capacitance_m2_per_F": 3.7, "added_oxide_thickness_A": 1.3}, "bulk_crystal": {"method": "The dielectric response of the film's bulk crystal in r²SCAN+rVV10, along the film's normal, at 0 K and in a fixed cell", "program": "our DFT code", "known_error": "Against measurements, the electronic value was 5% too high on average (41 crystals). The static one was a median of 5% off (43), but up to 60% too high where a mode is soft, and over three times too high in rutile.", "pressure_at_this_lattice_GPa": 0.8, "static_permittivity": 11.2, "electronic_permittivity": 3.08}, "structure": {"about": "As relaxed above. The first 150 atoms are the film's.", "cell_in_the_plane_A": [[0.0, 8.226], [-7.124, -4.113]], "symbols": "Al O O O Al Al O O O Al Al O O O Al Al O O O Al Al O O O Al Al O O O Al Al O O O Al Al O O O Al Al O O O Al Al O O O Al Al O O O Al Al O O O Al Al O O O Al Al O O O Al Al O O O Al Al O O O Al Al O O O Al Al O O O Al Al O O O Al Al O O O Al Al O O O Al Al O O O Al Al O O O Al Al O O O Al Al O O O Al Al O O O Al Al O O O Al Al O O O Al Al O O O Al Al O O O Al S Mo S S Mo S S Mo S S Mo S S Mo S S Mo S S Mo S", "positions_A": "-7.12 -4.12 31.74; -1.57 2.63 31.59; -3.87 1.43 31.59; -1.68 0.03 31.59; -4.75 2.74 30.71; -2.37 1.37 30.45; -5.49 1.45 29.44; -3.27 2.74 29.44; -5.49 4.01 29.44; -2.37 4.11 28.56; -4.75 2.74 28.11; -4.03 1.26 27.26; -3.83 4.10 27.26; -1.64 2.85 27.26; -2.37 1.37 26.43; -7.12 4.11 25.93; -3.10 0.11 25.10; -0.92 1.37 25.10; -3.10 2.62 25.10; -4.75 2.74 24.26; -2.37 1.37 23.78; -4.02 4.00 22.94; -6.20 2.74 22.94; -4.02 1.48 22.94; -2.37 4.11 22.10; -4.75 2.74 21.62; -3.10 2.85 20.77; -5.67 4.11 20.78; -0.73 1.25 20.78; -2.37 1.36 19.93; -4.75 -0.01 19.45; -1.65 2.62 18.61; -3.83 1.37 18.61; -1.65 0.11 18.61; -4.75 2.74 17.78; -2.37 1.37 17.28; -5.47 1.47 16.46; -3.29 2.74 16.45; -5.48 3.99 16.45; -2.37 4.11 15.60; -4.75 2.74 15.14; -4.01 1.27 14.29; -3.85 4.11 14.27; -1.64 2.83 14.27; -2.37 1.37 13.28; -4.75 -0.01 13.05; -3.19 0.12 12.15; -0.86 1.31 12.11; -3.09 2.70 12.12; -4.76 2.71 11.87; -2.37 4.11 31.74; -3.94 -1.48 31.59; -6.25 -2.68 31.59; -4.05 4.15 31.59; 0.00 2.74 30.71; -4.75 5.48 30.45; -0.74 1.45 29.44; -5.65 -1.37 29.44; -0.74 4.01 29.44; -4.75 -0.01 28.56; 0.00 2.74 28.11; -6.40 -2.85 27.26; -6.21 -0.01 27.26; -4.02 -1.26 27.26; -4.75 5.48 26.43; -2.37 4.11 25.93; -5.48 4.22 25.10; -3.29 5.48 25.10; -5.48 -1.49 25.10; 0.00 2.74 24.26; -4.75 5.48 23.78; -6.40 -0.12 22.94; -1.45 2.74 22.94; -6.40 -2.64 22.94; -4.75 -0.01 22.10; -7.12 -1.38 21.62; -5.48 -1.27 20.77; -0.92 4.11 20.77; -3.10 5.37 20.77; -4.75 5.48 19.93; -7.12 4.11 19.45; -4.02 -1.49 18.61; -6.20 -2.75 18.61; -4.02 4.22 18.61; 0.00 2.74 17.78; -4.75 5.48 17.28; -0.72 1.47 16.45; -5.67 -1.37 16.46; -0.73 3.99 16.45; -4.75 -0.01 15.62; -7.12 -1.38 15.14; -6.38 -2.85 14.27; -6.23 -0.01 14.29; -4.01 -1.29 14.29; -4.74 5.47 13.28; 0.00 8.22 13.00; -5.55 4.20 12.11; -3.23 5.43 12.12; -5.42 -1.42 12.15; -7.09 -1.38 11.87; -4.75 -0.01 31.74; -6.32 2.63 31.59; -1.50 5.54 31.59; -6.43 0.03 31.59; -2.37 6.85 30.71; -7.12 1.37 30.45; -3.11 5.57 29.44; -0.90 6.85 29.44; -3.12 -0.10 29.44; -7.12 4.11 28.56; -2.37 -1.38 28.11; -1.65 5.37 27.26; -1.46 -0.01 27.26; -6.39 2.85 27.26; 0.00 5.48 26.43; -4.75 -0.01 25.93; -0.73 4.22 25.10; -5.67 1.37 25.10; -0.73 6.74 25.10; -2.37 6.85 24.26; -7.12 1.37 23.78; -1.65 -0.12 22.94; -3.83 -1.38 22.94; -1.65 5.59 22.94; 0.00 8.22 22.10; -2.37 6.85 21.62; -0.73 6.96 20.78; -3.29 -0.01 20.77; -5.48 1.25 20.77; 0.00 5.48 19.93; -2.37 4.11 19.45; -6.40 2.63 18.61; -1.45 5.48 18.61; -6.40 0.11 18.61; -2.37 6.85 17.78; -7.13 1.36 17.28; -3.10 5.59 16.45; -0.92 6.85 16.45; -3.10 -0.12 16.46; 0.00 -0.01 15.60; -2.37 -1.38 15.14; -1.63 5.38 14.27; -1.47 0.00 14.27; -6.39 2.83 14.27; -0.01 5.47 13.28; -2.37 4.11 13.00; -0.80 4.19 12.12; -5.64 1.29 12.15; -0.71 6.81 12.11; -2.39 -1.35 11.87; -4.07 4.71 6.02; -2.37 4.11 7.59; -4.07 4.68 9.18; -2.05 2.33 6.02; -0.35 1.75 7.59; -2.02 2.35 9.18; -5.08 1.75 6.05; -3.38 1.17 7.63; -5.08 1.79 9.19; -7.12 4.11 6.00; -5.43 3.53 7.59; -7.12 4.11 9.16; -3.07 -0.60 6.05; -1.35 7.04 7.59; -3.03 -0.62 9.19; -6.10 -1.17 6.05; -4.41 -1.78 7.63; -6.14 -1.19 9.19; -1.00 5.27 6.02; -6.45 0.59 7.63; -1.03 5.29 9.18"}, "run_times": ["structure search with the learned potential PET-MAD and D3 (192 atoms): 578 s on 16 vCPUs (AMD EPYC).", "r²SCAN+rVV10 relaxation of the stack in our DFT code (171 atoms): 307 s on 16 vCPUs (AMD EPYC).", "r²SCAN+rVV10 gating of the stack with frozen ions in our DFT code (171 atoms): 545 s on 16 vCPUs (AMD EPYC).", "r²SCAN+rVV10 gating of the stack with relaxed ions in our DFT code (171 atoms): 1,045 s on 32 vCPUs (AMD EPYC).", "r²SCAN+rVV10 dielectric response of the bulk crystal in our DFT code (10 atoms): 32 s on 16 vCPUs (AMD EPYC)."]}